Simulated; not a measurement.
{"material": "amorphous SiO₂/largely crystalline HfO₂ with an oxide layer of 50% Ca and 50% Nb, at 3.6×10¹⁴ cations/cm²", "family": "thinner and thicker dipole layers between amorphous silica and largely crystalline hafnia", "design": {"dopant": "Ca", "codopant": "Nb", "share": 50, "cations": 4}, "added_cations_1e14_per_cm2": {"Ca": 1.81, "Nb": 1.81}, "method": "Learned potentials made this structure. NEP89 quenched the two films, and PET-MAD relaxed them, and then, with every mass set to 25 u, melted the middle of the stack at 5000 K, held it at 3200 K for 4.5 ps, cooled it to 1400 K in 9 ps and then to 100 K, and relaxed it. r²SCAN at 500 eV (PAW, Γ point, dipole correction) then relaxed it for up to 12 steps, towards 0.12 eV/Å. Atoms tagged 0 stayed where the potentials put them, and those tagged 2 moved as one body. The undoped stacks' and crystalline oxides' values were calculated beforehand in the DFT code, with the same PAW files. A threshold shift is the vacuum step of a blank, which is the same stack with a layer of HfO₂, less this stack's. The blank's layer has as many cations as this one. What HSE06 adds to the blank is taken from a blank with eight. No cell was tested for whether bonds still join the silica to the hafnia.", "check_against_measurements": "At this dose the method failed its check. With La, Al and Y, mean shifts from the blank were 0.165 V off, where predicting no shift gives 0.166, though the three came out in the measured order. From the stack with no layer, which wasn't the check's zero, they were 0.05 V off. The measured values were interpolated or scaled from other doses, and the other elements and quantities are unchecked at this one. No measured shift was compared for Ca. No measured shift was compared for Nb.", "limits": "There is no silicon channel, gate metal or fixed charge, and the layer was put at the interface by hand. The potentials have no explicit long-range electrostatics. PET-MAD's energies favour large dipoles more than r²SCAN's do, so it probably exaggerates differences between layers. The slab's free faces can set its gap. The melt's height is fixed by an assumed volume for each oxide, which the added thickness mostly repeats.", "note": "This is one small glass. Its step scatters from glass to glass by 0.6 to 1.2 V, depending on the layer, so only the mean of many is a prediction. A state's shares are as the DFT code divides it among the atoms, and another division would give other shares.", "zero_of_the_shifts": "The blank only adds HfO₂ to HfO₂, which should shift nothing, yet its vacuum step lies 0.21 ± 0.05 V from that of the stack with no layer, for an unknown cause. So the zero of these shifts is unsure by about that much, and those from the blank were mostly more negative than the measured ones.", "threshold_shift_of_all_cells_V": {"mean": -0.224, "standard_error": 0.067, "cells": 128, "mean_from_the_stack_with_no_layer": -0.011}, "r2SCAN": {"vacuum_step_hafnia_less_silica_eV": -1.376, "slab_gap_eV": 3.165, "highest_filled_state_shares": {"Si": 0.04, "O": 0.93, "Hf": 0.01, "Ca": 0.02, "Nb": 0.0}, "lowest_empty_state_shares": {"Si": 0.0, "O": 0.31, "Hf": 0.05, "Ca": 0.0, "Nb": 0.64}, "threshold_shift_V": 0.055, "largest_force_left_eV_per_angstrom": 0.119, "dopants": {"Ca": {"effective_coordination_number": 5.22, "oxygen_bond_angstrom": 2.369, "share_of_its_oxygens_on_Si": 0.55, "share_of_its_oxygens_on_Hf": 0.64}, "Nb": {"effective_coordination_number": 5.08, "oxygen_bond_angstrom": 1.959, "share_of_its_oxygens_on_Si": 0.17, "share_of_its_oxygens_on_Hf": 0.75}}, "Si_O_Si_bridges": 44, "oxygens_on_one_Si": 8, "O_O_bonds": 0}, "structure_from_the_learned_potentials": {"cell_angstrom": [10.5, 10.5, 28.0], "elements": "Si Si O O O O Si Si O Si Si Si O O Si O O O O O Si Si Si O Si Si O O Si Si O Si O O O O O Si Si O O O O O O O O O O O Si O Si O O O Si O O O Si O O O O O O O O Si Si O O O O O Hf Hf Hf O O O Hf O O O O O Hf O Hf O Hf O O O O Hf O O Hf O Hf Hf Hf O O Hf Hf O Hf O O O O O Hf O O O O O Hf Hf Hf O Hf O Hf O O O O O O Hf O O O O O Hf O Hf O Ca O O O Ca O Nb O O Nb", "tags": "11101110100010000010101010011111000100001110011001001010010111100110010111211111121212222121212112221222111211222212111221212112221111222222112111111111111", "positions_angstrom": [[3.066, 0.494, 14.005], [8.162, 1.013, 9.25], [1.978, 5.693, 9.665], [2.651, 1.291, 7.296], [7.389, 10.044, 12.148], [9.908, 9.282, 11.733], [7.53, 6.27, 13.547], [8.625, 1.405, 6.187], [8.584, 2.359, 13.13], [2.862, 2.906, 7.227], [1.826, 6.92, 8.58], [10.411, 3.842, 6.137], [7.094, 6.314, 15.127], [6.499, 3.457, 7.46], [7.624, 4.631, 7.504], [4.256, 3.054, 6.305], [7.015, 5.874, 6.68], [8.949, 10.359, 5.764], [2.918, 7.15, 13.329], [7.37, 8.236, 5.639], [0.136, 0.113, 11.068], [3.783, 0.12, 7.334], [2.852, 4.378, 10.113], [3.461, 9.398, 6.303], [8.338, 8.768, 11.737], [7.291, 8.768, 8.845], [8.755, 1.414, 7.83], [4.682, 4.26, 13.492], [9.296, 3.774, 12.687], [7.703, 3.851, 10.298], [0.437, 1.318, 12.105], [3.458, 8.438, 12.61], [2.096, 7.242, 5.434], [6.136, 8.044, 7.955], [7.091, 1.838, 5.701], [4.155, 4.956, 10.922], [9.135, 4.276, 7.05], [0.604, 6.722, 5.921], [6.324, 7.329, 6.491], [3.176, 3.6, 8.685], [2.438, 1.968, 13.586], [2.575, 10.209, 15.32], [7.468, 2.316, 9.859], [7.843, 4.937, 9.068], [9.776, 2.42, 5.555], [7.752, 8.183, 10.313], [1.564, 8.335, 9.25], [1.421, 3.504, 6.72], [3.222, 7.095, 7.756], [9.113, 3.962, 11.091], [3.409, 7.758, 6.278], [8.639, 8.682, 7.886], [5.28, 4.801, 12.11], [4.869, 7.239, 5.769], [7.6, 10.096, 15.074], [10.0, 7.893, 5.656], [8.78, 8.806, 6.237], [1.614, 10.451, 10.41], [7.026, 10.352, 9.093], [6.49, 4.053, 11.337], [1.411, 2.586, 12.439], [3.546, 8.522, 10.968], [2.144, 3.29, 11.147], [5.224, 0.85, 7.109], [3.758, 9.966, 8.795], [0.385, 3.71, 13.026], [6.113, 6.14, 12.693], [0.204, 5.249, 5.3], [0.657, 6.54, 7.538], [2.676, 9.352, 9.868], [5.748, 2.313, 6.588], [9.481, 0.583, 10.057], [0.892, 9.536, 18.987], [6.087, 2.653, 19.04], [7.868, 2.605, 22.694], [6.206, 0.876, 17.186], [7.394, 2.669, 17.438], [4.721, 4.387, 18.552], [4.774, 7.906, 18.464], [3.387, 7.64, 16.818], [1.147, 0.856, 17.261], [2.618, 6.11, 22.688], [10.002, 7.893, 18.569], [10.309, 2.608, 22.637], [3.736, 1.654, 16.771], [7.87, 6.104, 22.689], [2.611, 9.609, 22.692], [10.263, 7.86, 20.68], [9.014, 7.857, 22.267], [7.312, 2.534, 15.389], [6.427, 9.605, 21.167], [8.897, 2.642, 18.798], [9.015, 0.854, 22.269], [3.624, 6.134, 18.86], [7.54, 4.351, 20.878], [8.871, 9.626, 18.721], [0.863, 7.798, 17.033], [3.761, 0.856, 22.267], [5.013, 0.855, 20.682], [7.542, 0.852, 20.881], [2.141, 2.708, 17.425], [5.014, 7.854, 20.68], [3.761, 7.858, 22.264], [3.764, 4.357, 22.269], [6.19, 10.022, 13.68], [6.09, 7.945, 16.953], [10.288, 2.013, 15.249], [1.178, 6.11, 21.161], [7.401, 9.656, 17.297], [6.211, 6.139, 18.808], [6.428, 6.104, 21.166], [7.541, 7.856, 20.879], [5.013, 4.355, 20.684], [10.265, 0.856, 20.681], [8.837, 6.166, 18.774], [10.31, 6.109, 22.634], [2.143, 6.097, 17.457], [8.712, 0.899, 16.98], [3.511, 2.739, 18.954], [2.291, 7.86, 20.873], [2.292, 0.859, 20.876], [6.135, 9.553, 18.995], [6.426, 2.602, 21.167], [10.098, 0.862, 18.565], [1.175, 9.609, 21.162], [3.346, 4.465, 16.877], [4.704, 0.996, 18.496], [10.305, 9.609, 22.637], [1.178, 2.608, 21.164], [2.616, 2.609, 22.693], [8.47, 4.521, 17.057], [4.989, 8.555, 13.346], [0.877, 6.136, 19.054], [0.861, 4.415, 17.122], [5.052, 9.605, 22.635], [9.014, 4.353, 22.265], [5.058, 2.605, 22.641], [5.06, 6.109, 22.64], [7.863, 9.605, 22.7], [2.292, 4.358, 20.878], [0.86, 2.644, 19.05], [9.963, 4.401, 18.578], [10.264, 4.354, 20.679], [2.095, 9.473, 17.09], [3.639, 9.706, 18.379], [4.569, 6.524, 14.653], [8.176, 7.655, 12.935], [8.576, 5.046, 13.392], [4.711, 0.828, 14.037], [4.952, 2.905, 15.2], [2.787, 9.919, 12.839], [8.717, 1.44, 14.815], [8.551, 7.796, 16.988], [5.984, 4.244, 16.99], [7.48, 6.202, 17.203]]}, "structure_after_r2SCAN": {"cell_angstrom": [10.5, 10.5, 28.0], "elements": "Si Si O O O O Si Si O Si Si Si O O Si O O O O O Si Si Si O Si Si O O Si Si O Si O O O O O Si Si O O O O O O O O O O O Si O Si O O O Si O O O Si O O O O O O O O Si Si O O O O O Hf Hf Hf O O O Hf O O O O O Hf O Hf O Hf O O O O Hf O O Hf O Hf Hf Hf O O Hf Hf O Hf O O O O O Hf O O O O O Hf Hf Hf O Hf O Hf O O O O O O Hf O O O O O Hf O Hf O Ca O O O Ca O Nb O O Nb", "tags": "11101110100010000010101010011111000100001110011001001010010111100110010111211111121212222121212112221222111211222212111221212112221111222222112111111111111", "positions_angstrom": [[2.919, 0.648, 13.813], [8.171, 1.014, 9.25], [1.964, 5.729, 9.659], [2.651, 1.291, 7.296], [7.309, 10.257, 12.002], [9.875, 9.405, 11.791], [7.414, 6.586, 13.544], [8.625, 1.405, 6.187], [8.473, 2.774, 13.064], [2.862, 2.906, 7.227], [1.826, 6.92, 8.58], [10.411, 3.842, 6.137], [6.864, 6.913, 15.047], [6.499, 3.457, 7.46], [7.624, 4.631, 7.504], [4.256, 3.054, 6.305], [7.015, 5.874, 6.68], [8.949, 10.359, 5.764], [2.854, 7.131, 13.3], [7.37, 8.236, 5.639], [0.123, 0.182, 11.054], [3.783, 0.12, 7.334], [2.854, 4.435, 10.059], [3.461, 9.398, 6.303], [8.29, 8.976, 11.69], [7.291, 8.768, 8.845], [8.755, 1.414, 7.83], [4.624, 4.381, 13.408], [9.283, 4.157, 12.694], [7.732, 3.912, 10.328], [0.299, 1.501, 11.982], [3.386, 8.46, 12.656], [2.096, 7.242, 5.434], [6.136, 8.044, 7.955], [7.091, 1.838, 5.701], [4.161, 5.001, 10.851], [9.135, 4.276, 7.05], [0.604, 6.722, 5.921], [6.324, 7.329, 6.491], [3.176, 3.6, 8.685], [2.427, 2.119, 13.276], [2.312, 10.944, 15.266], [7.62, 2.346, 9.942], [7.843, 4.937, 9.068], [9.776, 2.42, 5.555], [7.766, 8.229, 10.323], [1.573, 8.35, 9.246], [1.421, 3.504, 6.72], [3.222, 7.095, 7.756], [9.105, 4.293, 11.099], [3.409, 7.758, 6.278], [8.639, 8.682, 7.886], [5.282, 4.893, 12.042], [4.869, 7.239, 5.769], [7.28, 10.897, 15.029], [10.0, 7.893, 5.656], [8.78, 8.806, 6.237], [1.618, 10.49, 10.447], [7.026, 10.352, 9.093], [6.473, 4.076, 11.318], [1.295, 2.758, 12.282], [3.524, 8.616, 11.019], [2.031, 3.398, 11.0], [5.224, 0.85, 7.109], [3.758, 9.966, 8.795], [0.376, 3.924, 12.961], [6.099, 6.241, 12.61], [0.204, 5.249, 5.3], [0.657, 6.54, 7.538], [2.663, 9.381, 9.876], [5.748, 2.313, 6.588], [9.509, 0.489, 9.951], [0.415, 10.559, 18.882], [5.625, 3.692, 18.874], [7.377, 3.648, 22.561], [5.732, 1.885, 16.991], [6.953, 3.733, 17.3], [4.255, 5.422, 18.414], [4.322, 8.916, 18.356], [2.929, 8.715, 16.855], [0.713, 1.845, 17.129], [2.127, 7.152, 22.554], [9.543, 8.891, 18.434], [9.819, 3.651, 22.504], [3.268, 2.617, 16.627], [7.379, 7.146, 22.556], [2.12, 10.652, 22.558], [9.772, 8.903, 20.547], [8.523, 8.9, 22.133], [6.952, 3.463, 15.24], [5.936, 10.648, 21.033], [8.436, 3.63, 18.666], [8.524, 1.897, 22.136], [3.152, 7.133, 18.778], [7.05, 5.394, 20.744], [8.41, 10.605, 18.626], [0.405, 8.826, 16.914], [3.271, 1.899, 22.134], [4.523, 1.898, 20.549], [7.052, 1.895, 20.748], [1.688, 3.726, 17.242], [4.523, 8.897, 20.547], [3.271, 8.9, 22.131], [3.273, 5.4, 22.135], [6.164, 10.102, 13.574], [5.672, 8.871, 16.835], [9.799, 3.216, 15.392], [0.687, 7.152, 21.028], [6.956, 10.606, 17.205], [5.742, 7.162, 18.742], [5.937, 7.146, 21.032], [7.051, 8.899, 20.746], [4.523, 5.398, 20.55], [9.774, 1.899, 20.548], [8.357, 7.15, 18.666], [9.82, 7.152, 22.501], [1.71, 7.133, 17.34], [8.243, 1.835, 16.931], [3.044, 3.766, 18.78], [1.801, 8.903, 20.739], [1.802, 1.902, 20.742], [5.671, 10.585, 18.852], [5.936, 3.645, 21.034], [9.662, 1.86, 18.449], [0.684, 10.652, 21.028], [2.939, 5.527, 16.737], [4.252, 2.022, 18.36], [9.815, 10.652, 22.503], [0.688, 3.651, 21.03], [2.126, 3.652, 22.559], [8.091, 5.479, 16.959], [4.891, 8.651, 13.362], [0.401, 7.163, 18.916], [0.447, 5.447, 16.996], [4.562, 10.648, 22.501], [8.524, 5.396, 22.131], [4.568, 3.648, 22.507], [4.569, 7.152, 22.507], [7.372, 10.648, 22.566], [1.802, 5.401, 20.744], [0.404, 3.665, 18.888], [9.545, 5.386, 18.441], [9.774, 5.397, 20.545], [1.673, 10.461, 17.053], [3.189, 10.758, 18.352], [4.423, 6.38, 14.653], [7.973, 8.025, 12.985], [8.589, 5.453, 13.424], [4.586, 0.838, 13.794], [4.716, 2.824, 14.934], [2.545, 9.849, 12.962], [8.386, 2.317, 14.908], [8.113, 8.77, 16.866], [5.604, 5.392, 16.886], [7.043, 7.155, 17.15]]}, "run_times": ["melt and quench of 2 cells with the learned potential PET-MAD, 64 runs (155 atoms): 2,238 to 5,243 s each on 4 vCPUs (AMD EPYC, Intel Xeon).", "r²SCAN relaxation, 128 runs (155 atoms): 98 to 640 s each on 16 vCPUs (AMD EPYC, Intel Xeon).", "HSE06 single point, 4 runs (155 atoms): 400 to 647 s each on 16 vCPUs (AMD EPYC)."]}